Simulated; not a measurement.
{"formula": "YAgSnS3", "space_group": "C2/m", "property": "band gap", "method": {"name": "HSE06, without phonons or spin–orbit coupling, but for the values that name the coupling", "program": "dft", "known_error": "In our tests on 80 compounds of Cu or Ag, HSE06 missed the measured gap by 0.35 eV on average, and was usually too narrow."}, "notes": ["The change that spin–orbit coupling makes to the gap is from HSE06 made self-consistent with it.", "Coordinates of k are in the reciprocal axes of the conventional cell."], "structure": {"cell": {"a": 17.248, "b": 3.907, "c": 8.325, "beta": 104.38}, "sites": [["Ag", "4i", 0.025, 0, 0.7153], ["Y", "4i", 0.3355, 0, 0.4106], ["Sn", "4i", 0.3675, 0, 0.9231], ["S", "2a", 0, 0, 0], ["S", "2d", 0, 0.5, 0.5], ["S", "4i", 0.1713, 0, 0.3559], ["S", "4i", 0.1827, 0, 0.8227]], "relaxed_in": "r²SCAN", "starting_structure": "a calculated one from the Open Quantum Materials Database"}, "values": {"band_gap_eV": 1.5, "gap_type": "indirect", "valence_top_at": "zone-boundary point k = (1, 0, −0.5)", "conduction_bottom_at": "zone-boundary point k = (1, 0, 0)", "least_direct_gap_eV": 1.86, "least_direct_gap_at": "zone-boundary point k = (1, 0, 0)", "band_gap_with_spin_orbit_eV": 1.48, "least_direct_gap_with_spin_orbit_eV": 1.83}, "ground_state": {"method": "r²SCAN", "program": "dft", "energy_above_hull_meV_per_atom": 83, "band_gap_eV": 1.14, "band_gap_with_spin_orbit_eV": 1.12, "magnetic_order": "none"}, "run_times": {"this_property": ["HSE06 single point with band energies, 2 runs (12 atoms): 8 s (15 k-points, bands at 2 k-points) and 53 s (80 k-points, bands at 5 k-points) on 16 vCPUs.", "HSE06+SOC single point with band energies (12 atoms, 15 k-points, bands at 2 k-points): 2.6 min on 16 vCPUs (Intel Xeon).", "Together these used 58 vCPU-minutes."]}}